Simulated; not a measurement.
{"property": "formation energy and charge levels of a defect in a 2D semiconductor or insulator", "host": "monolayer InSe (GaSe type)", "formula": "InSe", "defect": "an adatom of S", "symbol": "S_ad", "series": ["Adatoms on monolayer InSe, with what is put in changing", "Monolayers with S as an adatom, with the host changing"], "method": "Plane-wave PAW DFT in our DFT code, on a free-standing monolayer that repeats only in its plane, with no symmetry and no vibrations. r²SCAN+rVV10 made 104 rough relaxations in a cell of 36 sites at one k-point, from different sites, remade bonds, random moves and net spins, and from the lowest neutral shapes among 120 relaxations in the learned potential PET-MAD and in another. r²SCAN+rVV10 relaxed the lowest few at each charge in the main cell of 144 sites at Γ, and HSE06, which has no dispersion here, relaxed the lowest few of those, and each charge's shape at the next. r²SCAN+rVV10 also tried HSE06's lowest. rev-vdW-DF2 relaxed only r²SCAN+rVV10's lowest, or failing that HSE06's. Each of these three functionals has its own lattice, which is held. Forces were brought under 0.025 eV/Å. The charges from −2 to +2 were tried. The screened hybrid is a single point on HSE06's structure. It is r²SCAN with a share of exact exchange that follows the sheet's calculated screening, from 14% at short range to 100% at long range. Spin–orbit coupling is only in the values that name it, which are single points with any moment along the normal. Each listed charge's lowest state in the main cell was tested by our DFT code's search for lower electronic states. A charged cell is corrected to a lone defect by our own form of the dielectric-slab correction (after Komsa and others, Phys. Rev. X 4, 031044), with r²SCAN+rVV10's static polarisabilities and the far atoms' potentials.", "lab_check_and_known_error": "This kind missed its lab check for levels, sites and ionisation energies, and passed it for the type of doping. The levels were measured by tunnelling in Mo and W dichalcogenides on substrates, while these sheets are free, and are themselves uncertain by 0.1 to 0.35 eV. With spin–orbit shifts added, HSE06's one-electron levels missed 21 measured depths by 0.30 eV on average (14% of the gap, against a mark of 10%), mostly by being shallower, and ordered 87% of clearly different pairs rightly. Its charge transition levels missed 12 by 0.29 eV (15%), the screened hybrid's by 0.27 (14%), and both ordered only 55% rightly. HSE06 had the measured type of doping in 24 of 26 cases, and the site, shape or spin in 10 of 14, some of them measured on thicker crystals, and two hosts' ionisation energies missed by 3% on average. Before doubtful measurements were set aside those were 25 of 29, 10 of 15 and, for three hosts, 6%. No formation energy was checked against a measurement. In r²SCAN+rVV10, and mostly in Mo and W dichalcogenides, a cell about twice as large moved formation energies and levels by 0.02 eV on average (under 1% of the mean energy or gap), though a shallow carrier's can move by 0.2. In that functional VASP repeated 49 formation energies to 0.02 eV on average (0.7% of their mean size), and 99 levels to under 0.01 eV (0.3% of the gap). In 59 cases from across this kind, a search with three times the starts found an HSE06 state that was over 0.1 eV lower (4% of a typical gap) at 10 of 195 charges, by up to 0.85 eV, though at none in a Mo or W dichalcogenide.", "definitions": "A defect counts as named while its guests stay near their sites and no other atom leaves its own by most of a bond. Other defects of the same atoms, such as swaps, weren't searched in full. Charge transition levels are thermodynamic, between the lowest shapes and spins found at each charge, and include the weakly screened energy of charging a sheet in vacuum. Of the band gaps, only the screened hybrid's and G₀W₀'s have that energy too, so a level just beyond another method's edge (a negative depth) can be inside a free sheet's gap. The screened hybrid's depths can be a few tenths of an eV too large, as its gap is mostly wider than G₀W₀'s and lacks spin–orbit coupling. A substrate or a dielectric would narrow the gap, and make donors and acceptors shallower. A carrier spreads over the cell if its mean weight on the outer half of the atoms is over 60% of that on all. A charge that is only such a carrier isn't counted, and a method that doesn't hold a charge has no value for its levels. A defect that is positive at mid-gap acts as a donor, and one that is negative as an acceptor, while a neutral one may still be a deep trap. There two charges are given where a level lies within 0.1 eV, and a neutral defect's spread carrier counts as given up. The screening length is 2π times the in-plane polarisability. One-electron levels are Kohn–Sham eigenvalues above that method's valence band, aligned by the far atoms with no charge correction. They're among the ten bands on either side of the last filled one, less those that spread over the cell. Without spin or spin–orbit coupling each holds two electrons. HSE06's solid reservoirs have r²SCAN+rVV10's cells, which are scaled to its own minimum unless they hold layers, chains or molecules. In a limit that is rich in one of the host's elements, the monolayer sets the other's, and no further compound is considered. A method in which the monolayer is unstable against its elements has no such limits. Heights count from the bent sheet, and nearest atoms are in Å from the defect's middle, with z along the normal. Moments are Hirshfeld's. A small v is a vacancy.", "notes": ["At the charge +2, HSE06 didn't hold a further hole at the defect.", "In HSE06 the level to the charge -2 lies well inside the conduction band, and isn't listed.", "In the screened hybrid the charge +1 is stable over less than 0.15 eV, which is within the method's error."], "host_values": {"lattice_constants_Å": {"HSE06": [4.039], "r²SCAN+rVV10": [4.007], "rev-vdW-DF2": [4.049]}, "bonds_in_HSE06_Å": {"In–Se": [2.65], "In–In": [2.8]}, "band_gap_eV": {"HSE06": 2.27, "screened hybrid": 3.18, "r²SCAN+rVV10": 2.07, "rev-vdW-DF2": 1.46, "r²SCAN+rVV10 with spin–orbit coupling": 2.05, "G₀W₀ from r²SCAN, on HSE06's structure": 3.02}, "valence_band_from_the_vacuum_eV": {"HSE06": -6.43, "screened hybrid": -6.95, "r²SCAN+rVV10": -6.27, "rev-vdW-DF2": -6.16, "r²SCAN+rVV10 with spin–orbit coupling": -6.24}, "static_screening_length_in_r²SCAN+rVV10_Å": 40.1, "carriers_trapped_by_the_perfect_sheet": {"about": "In the same cells and methods, the sheet with no defect was searched for a pair of holes or of electrons that traps itself, from joined atoms and broken bonds, and in HSE06 for a single carrier, from a few distortions. A positive depth means that they are lower trapped than in the band, and a negative one that the state is metastable. No barrier to trapping was calculated, and none of this was checked against a measurement.", "states": [{"carriers": "a hole", "structure_in_HSE06": "No bond is made or broken. The largest moment is 0.09 μB, on Se.", "transition": "(+1/0)", "above_the_valence_band_eV": {"HSE06": -0.24, "screened hybrid": 0.2}}, {"carriers": "two holes", "structure_in_HSE06": "One In lies 1.09 Å outwards from a site of In, with 3 Se at 2.52 Å. One In lies 1.09 Å outwards from a site of In, with 3 Se at 2.52 Å. Those two sites are 2.80 Å apart, one above the other.", "transition": "(+2/0)", "above_the_valence_band_eV": {"HSE06": -0.41, "screened hybrid": -0.05, "r²SCAN+rVV10": -0.74}}]}, "formation_energy_eV_per_formula_unit": {"HSE06": -1.29, "r²SCAN+rVV10": -1.2, "rev-vdW-DF2": -0.89}}, "formation_energy_when_neutral_eV": {"caution": "Some of these results are doubtful; see the notes after them.", "from α-S": {"HSE06": 1.14, "r²SCAN+rVV10": 1.24, "rev-vdW-DF2": 1.09}, "notes_on_the_results": {"caution": ["In HSE06 the neutral adatom has moved one of the sheet's atoms 1.4 Å off its site, so this isn't a plain adatom's value."]}}, "energy_released_as_the_free_neutral_atom_joins_the_sheet_eV": {"HSE06": 1.69, "r²SCAN+rVV10": 1.83, "rev-vdW-DF2": 2.06}, "charge_with_the_Fermi_level_at_mid_gap": {"HSE06": "0", "screened hybrid": "0", "r²SCAN+rVV10": "0", "rev-vdW-DF2": "0"}, "charges_stable_within_the_gap": {"HSE06": [0], "screened hybrid": [1, 0]}, "charge_transition_levels": [{"transition": "(+1/0)", "caution": "Some of these results are doubtful; see the notes after them.", "from_the_vacuum_eV": {"HSE06": -6.56, "screened hybrid": -6.65, "r²SCAN+rVV10": -6.46, "rev-vdW-DF2": -6.37, "r²SCAN+rVV10 with spin–orbit coupling": -6.45}, "above_the_valence_band_eV": {"HSE06": -0.13, "screened hybrid": 0.3, "r²SCAN+rVV10": -0.2, "rev-vdW-DF2": -0.21, "r²SCAN+rVV10 with spin–orbit coupling": -0.21}, "below_the_conduction_band_eV": {"HSE06": 2.39, "screened hybrid": 2.88, "r²SCAN+rVV10": 2.27, "rev-vdW-DF2": 1.67, "r²SCAN+rVV10 with spin–orbit coupling": 2.26}, "notes_on_the_results": {"caution": ["In HSE06 the neutral adatom has moved one of the sheet's atoms 1.4 Å off its site, so this isn't a plain adatom's value. In HSE06 and the screened hybrid the perfect sheet's own level for trapped holes is deeper than this one or within 0.2 eV of it, so in this step the defect holds them little better, if at all. At the charge +1 the same atoms were 0.2 eV lower as another defect, in r²SCAN+rVV10's rough search, which isn't counted."]}}, {"transition": "(0/-1)", "caution": "Some of these results are doubtful; see the notes after them.", "from_the_vacuum_eV": {"HSE06": -3.71, "screened hybrid": -3.75, "r²SCAN+rVV10": -3.84, "r²SCAN+rVV10 with spin–orbit coupling": -3.84}, "above_the_valence_band_eV": {"HSE06": 2.72, "screened hybrid": 3.19, "r²SCAN+rVV10": 2.43, "r²SCAN+rVV10 with spin–orbit coupling": 2.4}, "below_the_conduction_band_eV": {"HSE06": -0.45, "screened hybrid": -0.01, "r²SCAN+rVV10": -0.35, "r²SCAN+rVV10 with spin–orbit coupling": -0.36}, "notes_on_the_results": {"caution": ["In HSE06 the neutral adatom has moved one of the sheet's atoms 1.4 Å off its site, so this isn't a plain adatom's value. At the charge -1 the carrier is lower when spread over the cell in HSE06, where a higher state that holds it is counted. At the charge -1 the same atoms were 1.3 eV lower as another defect, in r²SCAN+rVV10's rough search, which isn't counted."]}}], "agreement_of_the_methods": "HSE06, r²SCAN+rVV10 and rev-vdW-DF2 agree on the sign of the formation energy from the elements, and span 0.15 eV, or 12% of the largest. HSE06, screened hybrid, r²SCAN+rVV10 and rev-vdW-DF2 agree on its charge at mid-gap. From the vacuum, the 4 functionals' (+1/0) levels span 0.28 eV, or 12% of HSE06's gap. From the vacuum, the 3 functionals' (0/-1) levels span 0.13 eV, or 6% of HSE06's gap.", "states": [{"charge": 1, "method": "HSE06", "net_spin_μB": 1, "structure": "One Se lies 0.89 Å outwards and 1.10 Å sideways from a site of Se, with 1 S at 2.15 Å and 1 In at 2.69 Å. From it, that site's other neighbours are 2 In at 3.88 Å. One S lies 0.34 Å outwards and 0.98 Å sideways from a site of Se, with 1 Se at 2.15 Å and 2 In at 2.67 Å.", "largest_moments_μB": ["Se 0.58", "S 0.13"], "Bader_charges_e": ["Se +0.06", "S -0.56"], "one_electron_levels_in_the_gap_eV": {"HSE06": ["0.42: down, empty, 73% on Se, 14% on In, 13% on S"], "r²SCAN+rVV10 with spin–orbit coupling": ["0.07: empty"]}, "charge_correction_eV": 0.69, "nearest_atoms": ["Se -0.90 0.52 3.56", "S 0.90 -0.52 3.01", "In 2.27 1.13 1.41", "In 0.16 -2.53 1.41", "In -2.24 1.29 1.36", "Se 4.24 -0.06 2.67", "Se 2.18 -3.64 2.67", "Se -4.14 0.01 2.65", "Se -2.08 3.59 2.65", "Se 2.04 3.42 2.69", "Se -1.94 -3.47 2.69"], "next_states_found": [{"higher_by_eV": {"HSE06": 0.06}, "net_spin_μB": 1, "structure": "One S lies 1.80 Å beyond the sheet's outer plane of atoms, in line with a site of Se along the normal, with 1 Se at 2.13 Å."}]}, {"charge": 0, "method": "HSE06", "net_spin_μB": 0, "structure": "One Se lies 1.03 Å outwards and 1.00 Å sideways from a site of Se, with 1 S at 2.19 Å and 1 In at 2.59 Å. From it, that site's other neighbours are 2 In at 3.89 Å. One S lies 0.19 Å outwards and 1.01 Å sideways from a site of Se, with 1 Se at 2.19 Å and 2 In at 2.55 Å. The sheet bends by 0.1 Å across the cell.", "Bader_charges_e": ["Se -0.22", "S -0.65"], "one_electron_levels_in_the_gap_eV": {"HSE06": ["0.06: filled, 73% on Se, 20% on In, 7% on S"], "r²SCAN+rVV10 with spin–orbit coupling": ["0.23 (×2): filled"]}, "nearest_atoms": ["Se -0.87 0.50 3.82", "S 0.87 -0.50 2.95", "In 2.21 1.14 1.52", "In 0.12 -2.48 1.52", "In -2.19 1.26 1.72", "Se 4.26 -0.04 2.69", "Se 2.17 -3.66 2.69", "Se -4.30 0.04 2.75", "Se -2.18 3.71 2.74", "Se -1.99 -3.45 2.77", "Se 2.00 3.46 2.77", "In 4.13 -2.38 1.44"], "next_states_found": [{"higher_by_eV": {"HSE06": 0.05}, "net_spin_μB": 0, "structure": "One S lies 0.99 Å beyond the sheet's outer plane of atoms, bridging two atoms, with 1 Se at 2.18 Å and 1 In at 2.47 Å. Of the host's atoms, these have drawn apart: In–Se from 2.65 to 3.75 Å. The sheet bends by 0.2 Å across the cell."}]}, {"charge": -1, "method": "HSE06", "net_spin_μB": 1, "structure": "One Se lies 1.21 Å outwards and 1.12 Å sideways from a site of Se, with 1 S at 2.19 Å and 1 In at 2.63 Å. From it, that site's other neighbours are 2 In at 3.66 and 3.88 Å. One S lies 0.58 Å outwards and 1.05 Å sideways from a site of Se, with 1 Se at 2.19 Å and 2 In at 2.55 and 2.63 Å. The sheet bends by 0.2 Å across the cell.", "largest_moments_μB": ["In 0.15", "In 0.12", "In 0.10", "In 0.09", "S 0.07", "Se 0.06", "Se 0.06"], "Bader_charges_e": ["Se -0.24", "S -0.62"], "one_electron_levels_in_the_gap_eV": {"HSE06": ["0.05: up, filled, 65% on Se, 34% on In", "0.09: up, filled, 66% on Se, 34% on In", "0.34: up, filled, 74% on Se, 14% on In, 12% on S", "1.86: up, filled, 55% on In, 38% on Se, 7% on S", "0.02: down, filled, 64% on Se, 33% on In", "0.06: down, filled, 66% on Se, 34% on In", "0.11: down, filled, 65% on Se, 35% on In", "0.36: down, filled, 74% on Se, 14% on In, 12% on S"], "r²SCAN+rVV10 with spin–orbit coupling": ["0.02 (×2): filled", "0.05 (×3): filled", "0.12 (×2): filled", "0.55 (×2): filled", "1.60: filled", "1.98: empty"]}, "charge_correction_eV": 0.69, "nearest_atoms": ["Se -1.02 0.29 4.00", "S 0.94 -0.45 3.36", "In 1.86 1.27 1.60", "In -1.78 1.37 1.73", "In 0.25 -2.23 1.67", "Se 4.17 0.16 2.63", "Se -4.12 0.25 2.67", "Se 2.30 -3.55 2.71", "Se -2.01 3.83 2.76", "Se -1.91 -3.30 2.78", "Se 2.08 3.68 2.78"], "next_states_found": [{"higher_by_eV": {"HSE06": 0.03}, "net_spin_μB": 1, "structure": "One Se lies 0.73 Å outwards and 0.99 Å sideways from a site of Se, with 1 S at 2.18 Å and 2 In at 2.66 and 2.75 Å. From it, that site's other neighbours are 1 In at 3.67 Å. One S lies 1.13 Å outwards and 1.22 Å sideways from a site of Se, with 1 Se at 2.18 Å and 1 In at 2.51 Å. The sheet bends by 0.2 Å across the cell."}]}], "lowest_neutral_shapes_of_the_search": [{"method": "r²SCAN+rVV10, roughly, in the small cell", "above_the_lowest_eV": 0.0, "net_spin_μB": 0, "structure": "One S lies 0.82 Å beyond the sheet's outer plane of atoms, bridging two atoms, with 1 Se at 2.23 Å and 1 In at 2.44 Å. Of the host's atoms, these have drawn apart: In–Se from 2.64 to 3.70 Å."}, {"method": "r²SCAN+rVV10, roughly, in the small cell", "above_the_lowest_eV": 0.0, "net_spin_μB": 0, "structure": "One Se lies 0.51 Å outwards and 1.12 Å sideways from a site of Se, with 1 S at 2.31 Å and 2 In at 2.58 and 2.82 Å. From it, that site's other neighbours are 1 In at 4.04 Å. One S lies 0.34 Å outwards and 1.22 Å sideways from a site of Se, with 1 Se at 2.31 Å and 2 In at 2.47 and 2.67 Å."}, {"method": "r²SCAN+rVV10, roughly, in the small cell", "above_the_lowest_eV": 0.01, "net_spin_μB": 0, "structure": "One Se lies 0.90 Å outwards and 1.18 Å sideways from a site of Se, with 1 S at 2.23 Å and 1 In at 2.56 Å. From it, that site's other neighbours are 2 In at 3.47 and 4.11 Å. One S lies 0.24 Å outwards and 0.98 Å sideways from a site of Se, with 1 Se at 2.23 Å and 2 In at 2.53 and 2.55 Å."}, {"method": "r²SCAN+rVV10, roughly, in the small cell", "above_the_lowest_eV": 0.24, "net_spin_μB": 0, "structure": "One S lies 1.93 Å beyond the sheet's outer plane of atoms, in line with a site of Se along the normal, with 1 Se at 2.12 Å."}], "run_times": ["r²SCAN+rVV10 single point in our DFT code (36 atoms): 12 s on 4 vCPUs (AMD EPYC).", "r²SCAN+rVV10 rough relaxations of the search, up to eight in turn, in our DFT code, 18 runs (37 atoms): 40 to 1,889 s each on 4 vCPUs (AMD EPYC, Intel Xeon).", "relaxations with a learned potential, and not DFT (37 atoms): 14 s on one shared H100.", "relaxations with the learned potential PET-MAD, and not DFT (37 atoms): 87 s on 16 vCPUs (AMD EPYC).", "r²SCAN+rVV10 single point in our DFT code, 6 runs (144 to 145 atoms): 79 to 350 s each on 16 vCPUs (AMD EPYC, AMD EPYC 9755).", "r²SCAN+rVV10 relaxation in our DFT code, 14 runs (145 atoms): 163 to 2,719 s each on 16 vCPUs (AMD EPYC, Intel Xeon).", "HSE06 single point in our DFT code (144 atoms): 15 s on one H200.", "HSE06 relaxation in our DFT code, 19 runs (145 atoms): 16 to 71 s each on one H100.", "r²SCAN+rVV10 relaxation in our DFT code, in which at least one calculation stopped for want of memory (145 atoms): 488 s on 16 vCPUs (AMD EPYC).", "r²SCAN+rVV10 relaxation in our DFT code (145 atoms): 25 s on one H100.", "HSE06 search for a lower electronic state in our DFT code, 8 runs (145 atoms): 53 to 79 s each on one H100.", "r²SCAN+rVV10 search for a lower electronic state in our DFT code, 6 runs (145 atoms): 270 to 1,252 s each on 16 vCPUs (AMD EPYC, AMD EPYC 9755, Intel Xeon, Intel Xeon 6975P-C).", "screened hybrid single point in our DFT code (144 atoms): 53 s on one H200.", "screened hybrid single point with a search for a lower electronic state in our DFT code, 4 runs (145 atoms): 86 to 196 s each on one H100.", "rev-vdW-DF2 single point in our DFT code (144 atoms): 48 s on 16 vCPUs (AMD EPYC).", "rev-vdW-DF2 relaxation with a search for a lower electronic state in our DFT code, 4 runs (145 atoms): 153 to 792 s each on 16 vCPUs (AMD EPYC 9755, Intel Xeon 6975P-C).", "r²SCAN+rVV10 spin–orbit single point in our DFT code (144 atoms): 18 s on one H200.", "r²SCAN+rVV10 spin–orbit single point with a search for a lower electronic state in our DFT code, 4 runs (145 atoms): 20 to 56 s each on one H100.", "r²SCAN+rVV10 search for a lower electronic state in our DFT code, in which at least one calculation stopped for want of memory (145 atoms): 298 s on 16 vCPUs (Intel Xeon).", "r²SCAN+rVV10 search for a lower electronic state in our DFT code (145 atoms): 17 s on one H100."]}